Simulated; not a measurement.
{"formula": "Y2O3", "space_group": "Ia-3", "property": "a dopant's or impurity's charge states, levels and formation energy", "of": {"defect": "interstitial F"}, "series": ["Guests between the atoms in Y2O3 (Ia-3)", "F between the atoms in different crystals"], "results": {"r²SCAN": {"method": {"name": "r²SCAN supercell at one k-point, searched from several starting structures in PBEsol, corrected for its size, and set against HSE06's band edges, with the energies of the states that are stable or nearly so from a larger supercell of 160 atoms", "program": "VASP 6.6.1 for the supercells and the alignment of the band edges, and our DFT code for the host's permittivities, gap in HSE06 and competing phases, with our own scripts for the search, the relaxations and the size correction", "known_error": "As it's run here, against 10 measured levels of interstitials (all in Si or Ge), this method was 0.08 eV off on average, or 7% of the gap (18% at worst), where guessing mid-gap is 27% off. Any that it didn't find in the gap (2) count as at its edge. That passed our mark. The tests of the method as it's run here weren't blind: the calculation, and our rules for which values count, were refined after results on those cases had been seen, though nothing was fitted to them. Formation energies were checked only for 8 interstitial 3d metals in Si, and were 0.43 eV (16%) from measured ones on average, and mostly too low.", "formation_energies": "They are VASP's, all raised by 0.03 eV, which is our DFT code's difference from it on single points at a charge of −1, each with its own elements. That is because VASP's PAW files here are lighter."}, "values": {"host_band_gap_in_HSE06_eV": 5.65, "stable_charges": [1, -1], "further_charges_may_be_stable": true, "transition_levels": [{"charges": "+1/-1", "above_valence_band_eV": 1.09, "below_conduction_band_eV": 4.56}], "formation_energy_with_fermi_level_at_valence_band_top_eV": {"+1": 0.47, "-1": 2.65}, "formation_energy_with_fermi_level_in_mid_gap_eV": -0.17, "growth_for_these_energies": {"favours_the_defect": "most", "chemical_potentials_from_elements_at_0_K_eV": {"F": -3.5}, "in_equilibrium_with": ["O₂ gas at 1000 K and 1 bar", "solid YOF from the Materials Project"]}}, "bader_charges": {"method": "Bader's partition of r²SCAN's density in our DFT code, on VASP's structures and spins, in units of e. They are usually much smaller than formal charges.", "by_the_cell's_charge": {"+1": {"guest": -0.86, "nearest_neighbours": [{"element": "Y", "count": 4, "mean_charge": 2.22, "in_the_perfect_crystal": 2.21}, {"element": "O", "count": 2, "mean_charge": -1.1, "in_the_perfect_crystal": -1.47}]}, "−1": {"guest": -0.84, "nearest_neighbours": [{"element": "Y", "count": 4, "mean_charge": 2.24, "in_the_perfect_crystal": 2.21}, {"element": "O", "count": 6, "mean_charge": -1.46, "in_the_perfect_crystal": -1.47}]}}}, "second_code": {"method": "Our DFT code repeated the stable states in r²SCAN as single points on VASP's structures and spins, with its own PAW files and its own energies of the elements. It then searched each for a lower electronic state, with the spin free and the atoms held. The structures, the band edges, any change in a larger supercell and any hydrogen-like estimate are taken from the first calculation, so those aren't checked.", "levels_above_valence_band": {"(+1/−1)": {"VASP_eV": 1.09, "dft_eV": 1.11, "difference_as_percent_of_the_gap": 0.4}}, "formation_energy_from_the_elements_in_mid_gap": {"VASP_eV": -3.71, "dft_eV": -3.68, "difference_as_percent": 0.8}, "search_by_charge": {"+1": "It found no state more than 0.05 eV lower.", "−1": "It found no state more than 0.05 eV lower."}}}, "HSE06": {"method": {"name": "HSE06 supercell at one k-point, with the atoms relaxed from where r²SCAN left them after a search in PBEsol, and corrected for its size, with r²SCAN's changes of energy in a larger supercell of 160 atoms", "program": "Our DFT code, after the semilocal runs in VASP 6.6.1, with our own scripts for the search, the relaxations and the size correction", "known_error": "As it's run here, against 9 measured levels of interstitials (all in Si or Ge), this method was 0.13 eV off on average, or 12% of the gap (28% at worst), where guessing mid-gap is 26% off. Any that it didn't find in the gap (2) count as at its edge. That missed our pass mark, since it lacked over a fifth of the levels. It gave no value for 1 more. The tests of the method as it's run here weren't blind: the calculation, and our rules for which values count, were refined after results on those cases had been seen, though nothing was fitted to them."}, "values": {"host_band_gap_eV": 5.65, "stable_charges": [1, -1], "further_charges_may_be_stable": true, "transition_levels": [{"charges": "+1/-1", "above_valence_band_eV": 1.24, "below_conduction_band_eV": 4.41}]}}, "DD-RSH-CAM": {"method": {"name": "DD-RSH-CAM supercell at one k-point, with the atoms relaxed from where r²SCAN left them after a search in PBEsol, and corrected for its size, with r²SCAN's changes of energy in a larger supercell of 160 atoms", "program": "Our DFT code, after the semilocal runs in VASP 6.6.1, with our own scripts for the search, the relaxations and the size correction", "known_error": "As it's run here, against 9 measured levels of interstitials (all in Si or Ge), this method was 0.23 eV off on average, or 20% of the gap (54% at worst), and mostly too high, where guessing mid-gap is 26% off. Any that it didn't find in the gap (2) count as at its edge. That missed our pass mark, since it lacked over a fifth of the levels. It gave no value for 1 more. The tests of the method as it's run here weren't blind: the calculation, and our rules for which values count, were refined after results on those cases had been seen, though nothing was fitted to them."}, "values": {"host_band_gap_eV": 7.08, "stable_charges": [1, -1], "further_charges_may_be_stable": true, "transition_levels": [{"charges": "+1/-1", "above_valence_band_eV": 2.32, "below_conduction_band_eV": 4.76}]}}}, "agreement": "The functionals r²SCAN, HSE06 and DD-RSH-CAM agree that this defect can turn positive (a donor level) or negative (an acceptor level), and that it is stable at a charge of +1 and −1. A level counts here however deep it is, and needn't dope the crystal. Further charges may be stable in each. The one level that can be compared is (+1/−1): r²SCAN, HSE06 and DD-RSH-CAM put it 19%, 22% and 33% of the way up their gaps, and differ by 14% of the gap. These results aren't independent: the hybrids start from r²SCAN's structures and spins, or from each other's, and try no other charge, and r²SCAN takes HSE06's band edges.", "formation_energy_from_the_elements_in_mid_gap": {"about": "The guest comes from its element at 0 K, and any atom that it replaces returns to its own, so no compound limits their chemical potentials. The Fermi level is in the middle of HSE06's gap, and each method has its own lowest charge there. The elements have r²SCAN's structures and magnetic orders in each method, but for weak moments and moves worth under 0.05 eV, and any change that r²SCAN found in a larger supercell is added in each. Unless it's noted otherwise, the r²SCAN and rev-vdW-DF2 values are VASP's, shifted by our DFT code's difference from it on single points in r²SCAN. The HSE06 value comes from the same code and supercells as its levels, with no dispersion forces. The rev-vdW-DF2 value comes from single points in VASP on r²SCAN's structures and spins, at each charge within 0.5 eV of the lowest in r²SCAN. HSE06's and rev-vdW-DF2's formation energies haven't been checked against measurements.", "r²SCAN": {"program": "VASP, shifted towards our DFT code", "charge": -1, "energy_eV": -3.68}, "HSE06": {"program": "our DFT code", "charge": -1, "energy_eV": -3.39, "by_charge_with_fermi_level_at_valence_band_top_eV": {"+1": -3.05, "−1": -0.57}}, "rev-vdW-DF2": {"program": "VASP, shifted towards our DFT code", "charge": -1, "energy_eV": -3.61}, "agreement": {"on_the_sign": "they agree", "spread_eV": 0.29, "spread_as_percent_of_the_mean_size": 8}}, "explaining_quantities": {"about": "These are for the first supercell, and the charges that came out stable, except those whose energy is only an estimate. Each functional relaxes from the last one's structure, and stops once it's predicted to gain under 8 meV more (16 in r²SCAN, after its first step), so distances may be a few hundredths of an Å off its own minimum, or still the last one's. One k-point can split bonds that should be equal, by as much as 6% for a soft centre in a narrow gap, and so a splitting of that size doesn't show a real distortion. A guest's move off its site may be false too. Orbitals are Kohn–Sham ones at the supercell's one k-point, which misses the band edges, and count from that functional's own valence-band top with no correction for the cell's charge, so they aren't transition levels. The nearest atoms needn't all be bonded.", "host_band_edges_on_r²SCAN's_structure_with_the_mean_potentials_aligned": {"r²SCAN": {"valence_band_top_eV": 0.0, "conduction_band_bottom_eV": 4.67}, "HSE06": {"valence_band_top_eV": -0.74, "conduction_band_bottom_eV": 4.92}}, "host_static_permittivity_in_r²SCAN_principal_values": [12.8, 12.8, 12.8], "r²SCAN": {"moments_and_shares": "within VASP's atomic spheres", "by_charge": {"+1": {"nearest_atoms_Å": {"Y": [2.31, 2.35, 2.42, 2.45], "O": [2.79, 2.81, 2.86, 2.86]}, "largest_move_of_a_host_atom_Å": 2.72, "the_cell's_moment_μB": 0, "highest_filled_orbital": {"eV": 0.19, "percent_on_the_guest": 0}, "lowest_empty_orbital": {"eV": 4.41, "percent_on_the_guest": 0}}, "-1": {"no_atom_moved_in_this_functional": true, "nearest_atoms_Å": {"Y": [2.34, 2.34, 2.34, 2.34], "O": [2.55, 2.55, 2.55, 2.61, 2.61, 2.61]}, "largest_move_of_a_host_atom_Å": 0.17, "the_cell's_moment_μB": 0, "highest_filled_orbital": {"eV": 0.04, "percent_on_the_guest": 1}, "lowest_empty_orbital": {"eV": 5.08, "percent_on_the_guest": 0}}}}, "HSE06": {"moments_and_shares": "Hirshfeld's and Voronoi's, in our DFT code", "by_charge": {"+1": {"nearest_atoms_Å": {"Y": [2.31, 2.36, 2.44, 2.46], "O": [2.8, 2.8, 2.85, 2.86]}, "largest_move_of_a_host_atom_Å": 2.73, "the_cell's_moment_μB": 0, "highest_filled_orbital": {"eV": 0.14, "percent_on_the_guest": 0}, "lowest_empty_orbital": {"eV": 5.94, "percent_on_the_guest": 2}}, "-1": {"no_atom_moved_in_this_functional": true, "nearest_atoms_Å": {"Y": [2.34, 2.34, 2.34, 2.34], "O": [2.55, 2.55, 2.55, 2.61, 2.61, 2.61]}, "largest_move_of_a_host_atom_Å": 0.17, "the_cell's_moment_μB": 0, "highest_filled_orbital": {"eV": 0.03, "percent_on_the_guest": 1}, "lowest_empty_orbital": {"eV": 6.09, "percent_on_the_guest": 0}}}}, "DD-RSH-CAM": {"moments_and_shares": "Hirshfeld's and Voronoi's, in our DFT code", "by_charge": {"+1": {"nearest_atoms_Å": {"Y": [2.31, 2.37, 2.44, 2.45], "O": [2.8, 2.81, 2.84, 2.86]}, "largest_move_of_a_host_atom_Å": 2.74, "the_cell's_moment_μB": 0, "highest_filled_orbital": {"eV": 0.13, "percent_on_the_guest": 0}, "lowest_empty_orbital": {"eV": 7.43, "percent_on_the_guest": 2}}, "-1": {"nearest_atoms_Å": {"Y": [2.33, 2.33, 2.33, 2.34], "O": [2.56, 2.56, 2.56, 2.61, 2.61, 2.61]}, "largest_move_of_a_host_atom_Å": 0.18, "the_cell's_moment_μB": 0, "highest_filled_orbital": {"eV": 0.01, "percent_on_the_guest": 0}, "lowest_empty_orbital": {"eV": 7.54, "percent_on_the_guest": 0}}}}}, "structure": {"host": {"relaxed_in": "r²SCAN", "relaxed_by": "our DFT code", "cell": {"a": 10.609}, "sites": [["Y", "8a", 0, 0, 0], ["Y", "24d", 0.2826, 0, 0.25], ["O", "48e", 0.0983, 0.1408, 0.6299]], "starting_structure": "a measured one from the Crystallography Open Database"}, "defect_in_r²SCAN": {"supercell_vectors_Å": [[0.0, 0.0, -10.609], [0.0, 10.609, 0.0], [10.609, 0.0, 0.0]], "the_16_nearest_atoms_from_the_guest_by_charge_Å": {"+1": [["Y", 1.45, 1.63, 0.76], ["Y", -1.68, -1.06, 1.25], ["Y", 1.33, -1.22, -1.62], ["Y", -1.33, 1.25, -1.63], ["O", -1.02, -2.59, -0.17], ["O", -0.09, 2.75, -0.54], ["O", 2.79, 0.25, -0.55], ["O", -2.83, 0.39, -0.17], ["O", 0.3, 0.36, -2.89], ["O", -0.01, -2.05, 2.31], ["O", 2.41, 0.39, 2.34], ["O", -2.44, -2.46, -0.62], ["O", 2.41, -2.61, -0.21], ["O", 0.33, 2.71, 2.34], ["O", -0.12, -2.54, -2.74], ["O", -2.5, 0.32, 2.78]], "-1": [["Y", 1.5, -1.38, 1.14], ["Y", 1.14, 1.5, -1.38], ["Y", -1.38, 1.14, 1.5], ["Y", -1.35, -1.35, -1.35], ["O", -0.05, -0.47, 2.5], ["O", -0.47, 2.51, -0.05], ["O", 2.5, -0.05, -0.47], ["O", -2.61, 0.07, -0.05], ["O", -0.05, -2.61, 0.07], ["O", 0.07, -0.05, -2.61], ["O", 2.8, 0.06, 2.46], ["O", 2.46, 2.81, 0.06], ["O", 0.06, 2.46, 2.8], ["O", 2.81, -2.93, -0.08], ["O", -2.93, -0.08, 2.81], ["O", -0.08, 2.81, -2.93]]}}}, "notes": {"on all the methods": ["Charges from +1 to −1 were calculated, in a supercell of 80 atoms whose images lie 10.6 Å apart. There, at one mean-value k-point, away from Γ, VASP relaxed 42 defect structures with PBEsol, and then, with r²SCAN, the best at each charge that the defect held. A relaxation stops, often at its first step in the second functional, once it is predicted to gain under 4 meV more in the first or 8 meV in the second (16 after its first step), and that gain is counted. One that runs out of steps may have up to 50 meV left. The size correction (after Kumagai and Oba) uses a static permittivity of 12.8. Of the structures in PBEsol, 24 began from random places, at charges of +1 and −1, and six of these came to no usable end. Where PBEsol left other forms near the best there, the lowest few were relaxed in r²SCAN too. Last, three in PBEsol began from the best structure of a nearby charge. That stage, with its finds carried to nearby charges, lowered the first supercell's own state by 0.08 eV at +1 and 1.16 eV at 0.", "Only its likeliest places and some random ones were calculated, so a lower one may have been missed.", "A guest that takes a host atom's site, and leaves that atom between the others, can count as this defect too, but the search often misses such forms. The values aren't compared with those of the two as separate defects, which may cost less.", "At a charge of +1 it has in effect taken one O's site in the first supercell, so the atom without a site is the host's.", "Only the nearest neighbours are listed, so longer bonds may be left out.", "Every value leaves out spin–orbit coupling, which in r²SCAN hardly changes the host's gap.", "The host was relaxed with its symmetry kept. On a coarser k-mesh that both codes took, VASP's gap with the supercell's PAW files differs from our DFT code's in HSE06 by −0.007 eV (−0.1%), and in DD-RSH-CAM by −0.018 eV (−0.3%).", "DD-RSH-CAM's share of exact exchange comes from the electronic permittivity in r²SCAN, and wasn't made self-consistent. Fitted to the screening in the random-phase approximation on r²SCAN's bands, its inverse range is 1.37 Å⁻¹.", "The search can still miss a lower structure. In 91 settled defects of a random sample, twelve further random starting structures at each charge that they held lowered the least energy at some Fermi level by over 0.1 eV in 11, in r²SCAN's first supercell. The median of those falls was 0.4 eV (17% of the gap), and the largest 1.9 eV. Counting unstable charges too, 27 of 424 states fell by over 0.1 eV. This record's values include no such further random structures.", "At a charge of +1, the stage with random starts replaced the search's earlier state, for a gain of under 0.5 eV. That earlier state didn't go on to any larger supercell or hybrid, where it could be the lower. ", "To scale any error here, 0.1 eV is 1.8% of this crystal's gap in HSE06. The tests and other runs of ours that the methods' notes cite mostly used earlier builds of the programs."], "on r²SCAN": ["Aligned by the mean electrostatic potential, HSE06's valence-band top lies 0.74 eV below r²SCAN's, and its conduction-band bottom 0.24 eV above r²SCAN's, whose gap is 4.67 eV with the supercell's settings. Unless it is said below, a deep level stays put while those edges move, so its depth changes by that edge's shift.", "With r²SCAN, VASP also relaxed the states that are stable or nearly so in a larger supercell, of 160 atoms whose images lie 15.0 Å apart, and corrected them likewise. That changed their energies by 0.00 eV at +1, −0.03 eV at 0, +0.03 eV at 0 with the hole trapped, 0.00 eV at 0 with the hole trapped in another way and −0.07 eV at −1. The results include those changes, while the structures and the relaxation that follows a capture are the first cell's. Any other charge takes the change of the nearest one that was repeated without a trapped carrier. Counting from the valence-band top, the first cell alone gave (+1/−1) at 1.12 eV.", "The level (+1/−1) takes more than one electron at once (negative U), and there the charge 0 lies 0.11 eV higher with its hole self-trapped (and its self-interaction taken out).", "At a charge of −1, it has 4 Y at 2.34 Å and 6 O at 2.55 to 2.61 Å. At a charge of +1, it has 4 Y at 2.31 to 2.45 Å and 2 O at 2.80 Å, and one O atom has moved 2.7 Å away from it, and two O have formed a bond of 1.49 Å.", "From its element at 0 K, whatever else that would form, it costs 3.50 eV less.", "The following capture's numbers are only for information, and aren't settled, since one of its two states is never stable. At a charge of 0 the defect can capture an electron from the conduction-band bottom, which frees 4.67 eV. The atoms then move, by 2.5 amu^½ Å in mass-weighted distance, and give 1.17 eV to phonons, so the emission peaks at 3.50 eV. Of that relaxation, 0.33 eV is the correction for the cell's size, mostly for the ions' polarisation beyond it. The motion and its forces are only those within the cell. By the forces that set off that motion, the phonons' mean energy is 50 meV, and so the Huang–Rhys factor is 24. That makes the band 0.57 eV wide at half its height in the cold, and 0.66 eV at 300 K. The two states' parabolas cross 2.6 eV up, which is the classical barrier to capture without light. Any error in HSE06's gap passes into these energies. This capture is at the level (0/−1), 0.98 eV above the valence-band top and 4.67 eV below the conduction-band bottom. That isn't among the levels above, since the state at a charge of 0 misses being stable by 0.11 eV where it comes nearest. In that state the hole traps itself. 56% of its orbital is on one O, with 20% on another O nearby. The first O's 4 bonds to Y, of 2.20 to 2.31 Å, lengthen by between 0.06 and 0.16 Å.", "The search stops at a charge of +1, though the defect may have more electrons to lose. So a level may be missing, and the formation energy too high where the Fermi level is low.", "With the Fermi level at the valence-band top, the formation energy is 1.67 eV at a charge of 0. By these runs that charge is never stable.", "F₂ and O₂ are taken as no richer than at 1000 K and 1 bar, and all else is at 0 K. With the Fermi level less than 3.00 eV below the conduction-band bottom its energy is below zero, so it would form until it had pushed the Fermi level back.", "HSE06 often makes so wide a gap too narrow, by a few tenths of an eV or, in the widest, by over 2 eV, so levels may lie further from one edge or both than is given, and one just inside the true gap may be missed. The edges' error also passes into the formation energies of charged states, and of those with a shallow or localised carrier.", "The chemical potentials rest on energies at 0 K in r²SCAN, by our DFT code, of the elements, the host and any competing phases, each relaxed within its symmetry and searched for lower magnetic states in small cells. Those phases were picked from lists of known and predicted crystals by earlier calculations and learned potentials' estimates, so one may have been missed. Unmeasured cells that seem to be only the host with a little of the guest weren't counted.", "Between the charges +1 and −1 this F's Bader charge changes by only 0.02 e, so the carriers that make that difference probably lie mostly on the host's atoms."], "on HSE06": ["Our DFT code then relaxed the perfect cell and four of the defect's structures in HSE06, on the same lattice. The perfect cell's atoms hardly moved. The valence-band top and the gap of 5.65 eV are HSE06's by our DFT code for the crystal's own cell, whose atoms were relaxed likewise, but on a k-mesh and with its symmetry kept. That hardly changed the gap.", "At each structure's end our DFT code searched for a lower electronic state, with the net spin free. The atoms were held in that search, so it can miss a state that is lower only once they have moved. For the states that count it found none more than 0.03 eV lower.", "With r²SCAN, VASP also relaxed the states that are stable or nearly so in a larger supercell, of 160 atoms whose images lie 15.0 Å apart, and corrected them likewise. That changed their energies by 0.00 eV at +1, 0.00 eV at 0 and −0.07 eV at −1. HSE06 wasn't run in that cell, and its energies at those charges are given the same changes. Any other charge takes the change of the nearest one that was repeated without a trapped carrier. Where its own hole is spread and not trapped, that state takes the change of the one without it.", "As the Fermi level rises through the gap, the defect's charge goes from +1 to −1. (+1/−1) lies 1.24 eV above the valence-band top and 4.41 eV below the conduction-band bottom. It takes more than one electron at once (negative U), and there the charge 0 lies 0.69 eV higher.", "Counting from the valence-band top, the study from r²SCAN's energies, in the same gap, has (+1/−1) at 1.09 eV.", "At a charge of −1, it has 4 Y at 2.34 Å and 6 O at 2.55 to 2.61 Å. At a charge of +1, it has 4 Y at 2.31 to 2.46 Å and 2 O at 2.80 Å, and one O atom has moved 2.7 Å away from it, and two O have formed a bond of 1.48 Å.", "The defect's own relaxation in HSE06 gained 0.02 eV at +1, 0.02 eV at 0 and 0.00 eV at −1.", "The search stops at a charge of +1, though the defect may have more electrons to lose. So a level may be missing where the Fermi level is low.", "HSE06 often makes so wide a gap too narrow, by a few tenths of an eV or, in the widest, by over 2 eV, so levels may lie further from one edge or both than is given, and one just inside the true gap may be missed."], "on DD-RSH-CAM": ["Our DFT code then relaxed the perfect cell and four of the defect's structures in DD-RSH-CAM, on the same lattice. The perfect cell's atoms moved by up to 0.01 Å, which gained 0.03 eV, and the defect's structures were given the same moves beforehand. The valence-band top and the gap of 7.08 eV are DD-RSH-CAM's by our DFT code for the crystal's own cell, whose atoms were relaxed likewise, but on a k-mesh and with its symmetry kept. That hardly changed the gap. DD-RSH-CAM's share of exact exchange falls from 100% at short range to 27% at long range, which is the inverse of the crystal's electronic permittivity, and is half way between at 0.3 Å.", "At each structure's end our DFT code searched for a lower electronic state, with the net spin free. The atoms were held in that search, so it can miss a state that is lower only once they have moved. For the states that count it found none more than 0.03 eV lower.", "With r²SCAN, VASP also relaxed the states that are stable or nearly so in a larger supercell, of 160 atoms whose images lie 15.0 Å apart, and corrected them likewise. That changed their energies by 0.00 eV at +1, 0.00 eV at 0 and −0.07 eV at −1. DD-RSH-CAM wasn't run in that cell, and its energies at those charges are given the same changes. Any other charge takes the change of the nearest one that was repeated without a trapped carrier. Where its own hole is spread and not trapped, that state takes the change of the one without it.", "As the Fermi level rises through the gap, the defect's charge goes from +1 to −1. (+1/−1) lies 2.32 eV above the valence-band top and 4.76 eV below the conduction-band bottom. It takes more than one electron at once (negative U), and there the charge 0 lies 0.57 eV higher.", "Counting from the valence-band top, the study from r²SCAN's energies, in HSE06's gap of 5.7 eV, has (+1/−1) at 1.09 eV. That puts (+1/−1) 4.56 eV below HSE06's conduction-band bottom.", "At a charge of −1, it has 4 Y at 2.33 Å and 6 O at 2.56 to 2.61 Å. At a charge of +1, it has 4 Y at 2.31 to 2.45 Å and 2 O at 2.81 Å, and one O atom has moved 2.7 Å away from it, and two O have formed a bond of 1.44 Å.", "The defect's own relaxation in DD-RSH-CAM gained 0.06 eV at +1, 0.04 eV at 0 and 0.01 eV at −1.", "The search stops at a charge of +1, though the defect may have more electrons to lose. So a level may be missing where the Fermi level is low.", "In our tests on oxides of Zn, Cd or main-group metals, DD-RSH-CAM's gap was usually wider than the measured one, in nine of them by 0.7 eV on average. So this gap may be too wide, and levels may lie nearer one edge or both than is given."]}, "run_times": ["HSE06 single point, with a search for lower states, in our DFT code (80 atoms): 388 s on 8 vCPUs (AMD EPYC).", "HSE06 relaxation, with a search for lower states, in our DFT code (80 atoms): 11 s on one H200.", "HSE06 band edges of the host in our DFT code (40 atoms): 54 s on 16 vCPUs (AMD EPYC).", "HSE06 relaxation of the host's own cell in our DFT code (40 atoms): 318 s on 8 vCPUs (Intel Xeon).", "HSE06 band edges of the host in our DFT code (40 atoms): 151 s on 8 vCPUs (Intel Xeon).", "HSE06 relaxation, with a search for lower states, in our DFT code, 4 runs (81 atoms): 914 to 1,585 s each on 8 vCPUs (Intel Xeon).", "DD-RSH-CAM single point, with a search for lower states, in our DFT code (80 atoms): 528 s on 8 vCPUs (AMD EPYC).", "DD-RSH-CAM relaxation, with a search for lower states, in our DFT code (80 atoms): 16 s on one H200.", "DD-RSH-CAM band edges of the host in our DFT code (40 atoms): 93 s on 16 vCPUs (AMD EPYC).", "DD-RSH-CAM relaxation of the host's own cell in our DFT code (40 atoms): 278 s on 8 vCPUs (AMD EPYC).", "DD-RSH-CAM band edges of the host in our DFT code (40 atoms): 675 s on 8 vCPUs (Intel Xeon).", "DD-RSH-CAM relaxation, with a search for lower states, in our DFT code, 4 runs (81 atoms): 1,591 to 4,067 s each on 8 vCPUs (Intel Xeon).", "HSE06 single point of a reference in our DFT code (2 atoms): 5 s on 8 vCPUs (AMD EPYC).", "r²SCAN single point, with a search for lower states, in our DFT code, 3 runs (80 to 81 atoms): 51 to 291 s each on 8 vCPUs (AMD EPYC, Intel Xeon).", "r²SCAN single point of a reference in our DFT code (2 atoms): 5 s on 8 vCPUs (AMD EPYC)."]}